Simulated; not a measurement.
{"material": "Pmmn Cu₃Sn(001) on I4₁md NbP(001)", "family": "joints between two conductors", "design": {"substrate": "NbP", "film": "Cu3Sn", "fit": 1}, "method": "One abrupt interface between two stoichiometric slabs in vacuum, at 0 K, with the film strained to the substrate. Indices are on the axes of each space group's standard setting. Each crystal was relaxed beforehand in r²SCAN+rVV10 in VASP. The learned potential PET-MAD ranked its faces and endings, and with D3 chose the arrangement, and but for magnetic metals and some other magnets set the film's thinning and inner displacements and each slab's far face, which DFT holds as they are. On earlier builds of our DFT code (PAW, 480 eV, dipole correction), r²SCAN+rVV10 first relaxed up to 6 Å on each side of the interface, and the same atoms of each slab alone, for up to three pairs of endings. The reported pair is the one that then had the highest work of separation less the cost of its two cuts, which is the potential's less what the bare slabs gain in DFT. The (001) of NbP is cut with its metal outermost. Wherever its bare slab's outer plane isn't yet wholly of P, the method starts that slab again with its outer bilayer slid and turned over, so that each Nb lies over an atom of P in the next bilayer, and each P over one of Nb. The film is then joined to the substrate again. PET-MAD, with D3, tries 48 placings of the two relaxed slabs as rigid bodies, and r²SCAN+rVV10 relaxes the best. That cell ends 0.45 J/m² above the first, so the first is reported. In the reported joined cell, NbP's outer plane is still wholly of Nb. The other bare slab is the search's own, and may not be its lowest.", "check_against_measurements": {"summary": "The works were compared with published values for 30 pairs. The 6 pairs of solid elements, whose values rest on estimated surface energies, were 0.27 J/m² off (root mean square), but the 24 of a metal on a carbide, nitride or boride, mostly measured as liquid drops and then raised by 28% (the median by which the solid metals' calculated surface energies exceed their liquids' measured surface tensions), were 1.3 J/m² too high on average, and their differences hardly beat predicting none (1.15 against 1.26 J/m²). The work functions of 41 faces, nearly all of elements, were 0.31 eV off, and 0.11 eV too low on average. Works between other compounds, and the distance, are unchecked. About a fifth of the library was added after this comparison: most of its magnets, ordered alloys and semimetals, every crystal of over 24 atoms, and those with Pr, Nd or a noble gas.", "properties": {"work of separation": {"bar": "missed, with an error in a change of 1.18 J/m², against a bar of 0.45 and 1.44 for predicting no change", "least_change_taken_as_resolved": "1.45 J/m²"}, "contact potential": {"bar": "missed, with an error in a change of 0.41 eV, against a bar of 0.30 and 0.82 for predicting no change", "least_change_taken_as_resolved": "0.45 eV"}}}, "warnings": ["Nothing tests how far the two crystals would react in time, or whether this interface could be grown. Other faces, endings or oxygen contents can give very different values."], "caution": "Some of these results are doubtful; see the notes after them.", "substrate": {"formula": "NbP", "space_group": "I4_1md", "lattice_lengths_A": [3.334, 3.334, 11.399], "face": "(001)", "cells_in_the_ending": 1, "outer_planes_before_relaxing": "Nb, P at 0.9 Å, Nb at 2.8 Å", "on_the_relaxed_bare_face": "each element's outermost atom lies at a depth of 0.0 Å for P and 0.9 Å for Nb", "bare_work_function_eV": 4.6}, "film": {"formula": "Cu3Sn", "space_group": "Pmmn", "lattice_lengths_A": [4.282, 5.459, 4.757], "face": "(001)", "cells_in_the_ending": 1, "outer_planes_before_relaxing": "CuSn, Cu₂ at 0.9 Å, Cu₂ at 2.4 Å", "on_the_relaxed_bare_face": "each element's outermost atom lies at a depth of 0.0 Å for Sn and 0.5 Å for Cu", "note": "The lattice lengths are the unstrained crystal's, and the bare levels the strained film's.", "bare_work_function_eV": 4.66}, "fit": "4 cells of Cu₃Sn(001) on 8 of NbP(001), with [1-10] along [010], in 88.9 Å² and 176 atoms; the film is strained by −0.9% and −4.0% in the plane and +3.2% along its normal", "values": {"work_of_separation_J_per_m2": 1.63, "shortest_distance_across_A": 2.52, "contact_potential_eV": 0.06}, "standard_errors": {}, "definitions": {"work_of_separation_J_per_m2": "The energy to part the interface into two relaxed slabs, with the film still strained.", "shortest_distance_across_A": "The shortest distance between an atom of the substrate and one of the film.", "contact_potential_eV": "The film's work function less the substrate's, on the bare faces that join."}, "search": ["the learned potential PET-MAD, with D3's dispersion, relaxed 32 placings, and has a work of separation of 3.27 J/m² for this one, against its own bare slabs", "NbP ends, before relaxing and in one cell of its face, in Nb, P at 0.9 Å, Nb at 2.8 Å", "Cu₃Sn ends, before relaxing and in one cell of its face, in CuSn, Cu₂ at 0.9 Å, Cu₂ at 2.4 Å"], "other_endings": [], "bonding": "shortest distance across 2.52 Å (Cu–P, the film's atom first); contacts within 1.17 times their covalent radii and 0.7 Å of both atoms' shortest: Cu–P 3.4 per nm² at 2.52–2.68 Å, Cu–Nb 28.1 per nm² at 2.57–3.33 Å, Sn–Nb 9.0 per nm² at 2.71–3.35 Å", "structure": {"cell_A": [[-6.669, 0.0, 0.0], [-3.334, -13.337, 0.0], [0.0, 0.0, 40.96]], "symbols": "P Nb P Nb P Nb P Nb P Nb P Nb P Nb P Nb P Nb P Nb P Nb P Nb P Nb P Nb P Nb P Nb P Nb P Nb P Nb P Nb P Nb P Nb P Nb P Nb P Nb P Nb P Nb P Nb P Nb P Nb P Nb P Nb P Nb P Nb P Nb P Nb P Nb P Nb P Nb P Nb Sn Cu Cu Cu Cu Cu Cu Sn Sn Cu Cu Cu Cu Cu Cu Sn Sn Cu Cu Cu Cu Cu Cu Sn Sn Cu Cu Cu Cu Cu Cu Sn Sn Cu Cu Cu Cu Cu Cu Sn Sn Cu Cu Cu Cu Cu Cu Sn Sn Cu Cu Cu Cu Cu Cu Sn Sn Cu Cu Cu Cu Cu Cu Sn Sn Cu Cu Cu Cu Cu Cu Sn Sn Cu Cu Cu Cu Cu Cu Sn Sn Cu Cu Cu Cu Cu Cu Sn Sn Cu Cu Cu Cu Cu Cu Sn", "substrate_atoms": 80, "positions_from_the_learned_potential_A": [[-5.0, -8.34, 6.75], [-3.33, -6.68, 7.63], [-6.67, -8.34, 9.57], [-5.0, -6.68, 10.53], [-6.67, -10.0, 12.42], [-5.0, -8.34, 13.37], [-5.0, -10.0, 15.26], [-3.32, -8.33, 16.2], [-4.91, -8.34, 18.09], [-3.35, -6.62, 19.09], [-5.0, -5.01, 6.75], [-3.33, -3.34, 7.63], [-6.67, -5.01, 9.57], [-5.0, -3.34, 10.53], [-6.67, -6.67, 12.42], [-5.0, -5.0, 13.37], [-4.99, -6.66, 15.27], [-3.34, -5.0, 16.23], [-5.02, -4.94, 18.15], [-3.28, -3.38, 19.0], [-5.0, -1.68, 6.75], [-3.33, -0.01, 7.63], [-6.67, -1.67, 9.57], [-5.0, -0.01, 10.53], [-6.67, -3.33, 12.42], [-5.0, -1.67, 13.37], [-5.01, -3.34, 15.27], [-3.36, -1.68, 16.21], [-5.0, -1.72, 18.12], [-6.78, -13.28, 19.06], [-8.34, -8.34, 6.75], [-6.67, -6.68, 7.63], [-3.33, -8.34, 9.57], [-8.33, -6.68, 10.53], [-3.33, -10.0, 12.42], [-8.34, -8.34, 13.37], [-8.33, -10.0, 15.26], [-6.66, -8.33, 16.22], [-8.35, -8.3, 18.13], [-6.58, -6.7, 18.95], [-1.67, -5.01, 6.75], [-6.67, -3.34, 7.63], [-3.33, -5.01, 9.57], [-1.67, -3.34, 10.53], [-3.33, -6.67, 12.42], [-1.67, -5.0, 13.37], [-8.33, -6.66, 15.27], [-6.66, -5.0, 16.22], [-1.64, -5.04, 18.12], [-6.77, -3.27, 19.03], [-1.67, -1.68, 6.75], [-6.67, -0.01, 7.63], [-3.33, -1.67, 9.57], [-1.67, -0.01, 10.53], [-3.33, -3.33, 12.42], [-1.67, -1.67, 13.37], [-1.69, -3.34, 15.27], [-6.7, -1.68, 16.22], [-1.76, -1.63, 18.13], [-0.02, -0.01, 18.78], [-5.0, -11.68, 6.75], [-3.33, -10.01, 7.63], [-6.67, -11.68, 9.57], [-5.0, -10.01, 10.53], [-6.67, -13.34, 12.42], [-5.0, -11.67, 13.37], [-1.69, -0.01, 15.26], [-3.35, -11.67, 16.19], [-5.01, -11.69, 18.09], [-3.32, -10.0, 19.09], [-8.34, -11.68, 6.75], [-6.67, -10.01, 7.63], [-3.33, -11.68, 9.57], [-8.33, -10.01, 10.53], [-10.0, -13.34, 12.42], [-8.34, -11.67, 13.37], [-5.02, -0.01, 15.27], [-6.68, -11.67, 16.19], [-8.36, -11.63, 18.07], [-6.63, -10.01, 18.8], [-8.68, -9.28, 34.21], [-4.09, -10.95, 33.8], [-6.36, -10.09, 33.2], [-4.32, -8.47, 33.19], [-5.17, -11.8, 31.7], [-3.02, -10.1, 31.7], [-3.26, -7.61, 31.05], [-5.35, -9.28, 30.73], [-8.68, -9.28, 29.28], [-4.1, -10.95, 29.02], [-6.37, -10.1, 28.32], [-4.32, -8.46, 28.32], [-5.16, -11.79, 26.82], [-3.04, -10.1, 26.82], [-3.27, -7.6, 26.08], [-5.37, -9.27, 25.89], [-8.59, -9.21, 24.31], [-4.03, -10.95, 24.19], [-6.32, -10.21, 23.48], [-4.38, -8.54, 23.59], [-4.97, -11.8, 20.58], [-3.04, -10.17, 21.94], [-3.3, -7.7, 21.57], [-5.42, -9.16, 21.21], [-6.18, -12.62, 34.21], [-4.92, -0.95, 33.8], [-0.53, -0.09, 33.2], [-8.49, -11.8, 33.19], [-6.01, -1.8, 31.7], [-3.86, -0.09, 31.7], [-7.43, -10.95, 31.05], [-9.52, -12.62, 30.73], [-6.18, -12.61, 29.28], [-4.93, -0.95, 29.02], [-0.54, -0.1, 28.32], [-8.49, -11.79, 28.32], [-5.99, -1.79, 26.82], [-3.87, -0.1, 26.82], [-7.46, -10.93, 26.11], [-9.5, -12.65, 25.85], [-6.15, -12.63, 24.5], [-4.88, -0.93, 23.69], [-0.58, -0.03, 23.38], [-8.41, -11.73, 23.52], [-6.43, -1.94, 21.94], [-6.54, -13.07, 22.0], [-7.38, -10.92, 21.21], [-9.17, -12.73, 21.28], [-7.01, -2.61, 34.21], [-2.42, -4.28, 33.8], [-4.69, -3.43, 33.2], [-2.66, -1.8, 33.19], [-3.51, -5.14, 31.7], [-1.35, -3.43, 31.7], [-1.6, -0.94, 31.05], [-3.68, -2.61, 30.73], [-7.02, -2.61, 29.28], [-2.43, -4.28, 29.02], [-4.7, -3.44, 28.32], [-2.66, -1.79, 28.32], [-3.49, -5.12, 26.82], [-1.37, -3.44, 26.82], [-1.6, -0.96, 26.17], [-3.69, -2.6, 25.83], [-6.99, -2.59, 24.45], [-2.46, -4.24, 24.01], [-4.76, -3.51, 23.5], [-2.5, -1.75, 23.45], [-3.53, -4.98, 21.7], [-1.56, -3.47, 21.59], [-1.6, -1.13, 20.67], [-3.95, -2.21, 21.37], [-4.51, -5.95, 34.21], [-6.59, -7.62, 33.8], [-2.19, -6.76, 33.2], [-6.83, -5.14, 33.19], [-7.67, -8.47, 31.7], [-5.52, -6.76, 31.7], [-5.76, -4.28, 31.05], [-7.85, -5.95, 30.73], [-4.52, -5.95, 29.28], [-6.6, -7.61, 29.02], [-2.2, -6.77, 28.32], [-6.82, -5.12, 28.32], [-7.66, -8.46, 26.82], [-5.54, -6.77, 26.82], [-5.74, -4.3, 26.11], [-7.84, -5.94, 25.87], [-4.64, -6.02, 24.29], [-6.71, -7.68, 23.21], [-2.26, -6.71, 23.6], [-6.87, -5.06, 23.42], [-8.04, -8.63, 20.57], [-5.37, -6.56, 21.48], [-5.78, -4.22, 21.21], [-7.93, -6.02, 21.26]], "relaxed_positions_A": [[-5.0, -8.34, 6.75], [-3.33, -6.68, 7.63], [-6.67, -8.34, 9.57], [-5.0, -6.68, 10.53], [-6.67, -10.0, 12.42], [-5.0, -8.34, 13.37], [-5.0, -10.0, 15.26], [-3.31, -8.33, 16.22], [-4.91, -8.35, 18.12], [-3.33, -6.62, 19.15], [-5.0, -5.01, 6.75], [-3.33, -3.34, 7.63], [-6.67, -5.01, 9.57], [-5.0, -3.34, 10.53], [-6.67, -6.67, 12.42], [-5.0, -5.0, 13.37], [-4.99, -6.67, 15.27], [-3.33, -5.0, 16.24], [-5.02, -4.95, 18.17], [-3.27, -3.43, 19.07], [-5.0, -1.68, 6.75], [-3.33, -0.01, 7.63], [-6.67, -1.67, 9.57], [-5.0, -0.01, 10.53], [-6.67, -3.33, 12.42], [-5.0, -1.67, 13.37], [-5.01, -3.34, 15.27], [-3.35, -1.68, 16.23], [-5.01, -1.73, 18.15], [-6.77, -13.29, 19.09], [-8.34, -8.34, 6.75], [-6.67, -6.68, 7.63], [-3.33, -8.34, 9.57], [-8.33, -6.68, 10.53], [-3.33, -10.0, 12.42], [-8.34, -8.34, 13.37], [-8.33, -10.0, 15.26], [-6.65, -8.33, 16.22], [-8.34, -8.3, 18.14], [-6.56, -6.71, 19.0], [-1.67, -5.01, 6.75], [-6.67, -3.34, 7.63], [-3.33, -5.01, 9.57], [-1.67, -3.34, 10.53], [-3.33, -6.67, 12.42], [-1.67, -5.0, 13.37], [-8.32, -6.66, 15.27], [-6.66, -5.0, 16.23], [-1.61, -5.05, 18.14], [-6.77, -3.27, 19.11], [-1.67, -1.68, 6.75], [-6.67, -0.01, 7.63], [-3.33, -1.67, 9.57], [-1.67, -0.01, 10.53], [-3.33, -3.33, 12.42], [-1.67, -1.67, 13.37], [-1.68, -3.34, 15.28], [-6.69, -1.67, 16.23], [-1.76, -1.65, 18.15], [-0.04, -0.03, 18.87], [-5.0, -11.68, 6.75], [-3.33, -10.01, 7.63], [-6.67, -11.68, 9.57], [-5.0, -10.01, 10.53], [-6.67, -13.34, 12.42], [-5.0, -11.67, 13.37], [-1.68, -0.01, 15.27], [-3.34, -11.67, 16.2], [-5.01, -11.69, 18.11], [-3.31, -10.0, 19.13], [-8.34, -11.68, 6.75], [-6.67, -10.01, 7.63], [-3.33, -11.68, 9.57], [-8.33, -10.01, 10.53], [-10.0, -13.34, 12.42], [-8.34, -11.67, 13.37], [-5.02, -0.01, 15.27], [-6.68, -11.67, 16.21], [-8.37, -11.64, 18.11], [-6.63, -10.02, 18.88], [-8.68, -9.26, 34.34], [-4.1, -10.93, 33.93], [-6.37, -10.07, 33.32], [-4.33, -8.45, 33.32], [-5.18, -11.78, 31.83], [-3.03, -10.08, 31.82], [-3.27, -7.59, 31.18], [-5.35, -9.26, 30.86], [-8.69, -9.26, 29.41], [-4.1, -10.93, 29.15], [-6.38, -10.08, 28.44], [-4.33, -8.44, 28.44], [-5.16, -11.77, 26.95], [-3.04, -10.08, 26.95], [-3.27, -7.59, 26.21], [-5.37, -9.24, 25.98], [-8.59, -9.18, 24.41], [-4.04, -10.93, 24.23], [-6.32, -10.18, 23.56], [-4.37, -8.52, 23.65], [-4.98, -11.78, 20.62], [-3.02, -10.14, 21.98], [-3.29, -7.67, 21.62], [-5.42, -9.13, 21.26], [-6.18, -12.6, 34.34], [-4.93, -0.93, 33.93], [-0.53, -0.07, 33.32], [-8.5, -11.78, 33.32], [-6.01, -1.78, 31.83], [-3.86, -0.07, 31.82], [-7.44, -10.93, 31.18], [-9.52, -12.6, 30.86], [-6.19, -12.59, 29.41], [-4.94, -0.93, 29.15], [-0.54, -0.08, 28.44], [-8.5, -11.77, 28.44], [-6.0, -1.77, 26.95], [-3.88, -0.08, 26.95], [-7.46, -10.91, 26.25], [-9.5, -12.63, 25.93], [-6.16, -12.61, 24.6], [-4.89, -0.91, 23.75], [-0.61, -0.02, 23.46], [-8.42, -11.71, 23.6], [-6.44, -1.93, 22.03], [-6.53, -13.04, 22.06], [-7.38, -10.89, 21.29], [-9.17, -12.72, 21.35], [-7.02, -2.59, 34.34], [-2.43, -4.26, 33.93], [-4.7, -3.41, 33.32], [-2.66, -1.78, 33.32], [-3.51, -5.12, 31.83], [-1.36, -3.41, 31.82], [-1.6, -0.92, 31.18], [-3.69, -2.59, 30.86], [-7.02, -2.59, 29.41], [-2.43, -4.26, 29.15], [-4.71, -3.42, 28.44], [-2.66, -1.77, 28.44], [-3.5, -5.1, 26.95], [-1.38, -3.42, 26.95], [-1.6, -0.94, 26.31], [-3.7, -2.57, 25.91], [-7.0, -2.57, 24.56], [-2.46, -4.21, 24.07], [-4.76, -3.48, 23.55], [-2.52, -1.74, 23.49], [-3.53, -4.97, 21.79], [-1.59, -3.44, 21.67], [-1.6, -1.11, 20.77], [-3.99, -2.18, 21.37], [-4.52, -5.93, 34.34], [-6.6, -7.6, 33.93], [-2.2, -6.74, 33.32], [-6.83, -5.12, 33.32], [-7.68, -8.45, 31.83], [-5.53, -6.74, 31.82], [-5.77, -4.26, 31.18], [-7.85, -5.93, 30.86], [-4.52, -5.93, 29.41], [-6.6, -7.59, 29.15], [-2.21, -6.75, 28.44], [-6.83, -5.1, 28.44], [-7.66, -8.44, 26.95], [-5.54, -6.75, 26.95], [-5.75, -4.28, 26.24], [-7.85, -5.92, 25.95], [-4.64, -6.0, 24.39], [-6.7, -7.66, 23.31], [-2.26, -6.67, 23.65], [-6.87, -5.04, 23.48], [-8.04, -8.62, 20.63], [-5.37, -6.54, 21.56], [-5.8, -4.2, 21.31], [-7.93, -5.97, 21.28]], "largest_force_eV_per_A": 0.071}, "notes_on_the_results": {"warnings": ["The joined cell has rearranged, moving an atom of Cu in Cu₃Sn by 1.5 Å, and another search could end elsewhere.", "Alone, the slab of NbP has rearranged, moving an atom of Nb by 2.0 Å. Its bare levels are that slab's, and the work is measured against it.", "The new slab is one more start, and not a search of the face's reconstructions, and the second joined cell is one more placing. A lower joined cell would have a higher work, and could have another line-up and dipole. The comparison with measurements had each search's own bare slabs and joined cell, so it doesn't test a work that is found this way."]}, "run_times": ["structure search with the learned potential PET-MAD and D3 (176 atoms): 170 s on 16 vCPUs (Intel Xeon).", "r²SCAN+rVV10 relaxation of a slab in our DFT code, 3 runs (80 to 176 atoms): 142 to 807 s each on 16 vCPUs (AMD EPYC).", "r²SCAN+rVV10 single point of a slab in our DFT code (176 atoms): 406 s on 60 vCPUs (Intel Xeon).", "r²SCAN+rVV10 single point of a slab in our DFT code, 2 runs (80 to 96 atoms): 94 to 507 s each on 16 vCPUs (AMD EPYC, Intel Xeon).", "r²SCAN+rVV10 single point of a slab in our DFT code, 2 runs (176 atoms): 299 to 428 s each on 32 vCPUs (AMD EPYC, Intel Xeon).", "r²SCAN+rVV10 single point of a slab in our DFT code, 3 runs (80 to 96 atoms): 102 to 180 s each on 16 vCPUs (AMD EPYC, Intel Xeon).", "r²SCAN+rVV10 relaxation of a slab in our DFT code (80 atoms): 137 s on 16 vCPUs (AMD EPYC).", "search of a film's placings with the learned potential PET-MAD and D3 (176 atoms): 84 s on 16 vCPUs (Intel Xeon).", "r²SCAN+rVV10 relaxation of a slab in our DFT code (176 atoms): 400 s on 32 vCPUs (AMD EPYC)."]}